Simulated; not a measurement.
{"step": "Ti(CH3)Cl* → TiCl* + CH3*", "covered_by": "Al(CH3)*, 8 in the cell, or 5.7 a nm²", "face": "Al₃Ti(110)", "about": "Part of a network of reactions for the thermal atomic layer deposition of Al3Ti on itself. The slab was cut from the crystal at rev-vdW-DF2's lattice (a = 3.833, c = 8.610 Å), and is 8.1 Å thick, with its lowest 57% of atoms held and Al outermost. In rev-vdW-DF2 it had the lowest surface energy of 23 endings of 9 low-index faces that aren't polar, each in its smallest cell, at chemical potentials midway between those of the film's equilibria with its two neighbouring solids. In rev-vdW-DF2's tests of this slab with Cl, CO and an adatom, a finer k-mesh than the energies' moved an energy of adsorption by up to 0.03 eV (1.9%), a wider cell (where the site was the same) by 0.007 eV (0.5%), and more held layers by 0.07 eV (4.5%), where the percentages are of those energies' mean size.", "method": "Plane-wave PAW DFT in our DFT code. rev-vdW-DF2 made the structures and vibrations, from starts that learned potentials proposed, and r²SCAN+rVV10, optB88-vdW and RPBE are single points on those structures. optB88-vdW is close kin to rev-vdW-DF2, so their agreement shows little. RPBE has no dispersion, so it binds large fragments too weakly, to the slab and to each other. A star marks what is adsorbed. Energies are electronic, with no zero-point energy unless they say so. PET-MAD ran with D3 dispersion. The slab is Al66Ti18, with its lowest 48 atoms held, in a cell of 1.40 nm² by 25 Å, with a dipole correction. Its k-mesh is 2×2 shifted for structures and 3×3 shifted for energies, which are extrapolated from a Gaussian smearing of 0.2 eV. Each energy had a search for lower electronic states. rev-vdW-DF2's also tested for a magnet, and the other methods have spin only where it found one. In a bond or a structure the slab's atoms are marked (s) and the layer's (l), and z is from the slab's highest atom under the layer alone. Atoms count as bonded within 1.22 times the sum of their covalent radii plus 0.1 Å, and hollows of different stacking aren't told apart. Wavenumbers are with the slab held still, so by the reduced mass the stretch of a bond to one of its atoms is too low, by up to about half where that atom is much the lighter. The layer is held still too, so the stretch of a heavy atom's bond to one of its light atoms can be several times too low. The layer's copies are spectators, and whatever the equation names is added to them. Every structure has that same count, which stay whole on the slab but are arranged anew, and its energy is taken against the layer alone, as its own search arranged it, which needn't be the lowest way. What is added can squeeze the spectators into the rest of a small cell, which can cost more than on a wide face at this coverage. Only a metal atom that is added, bare or in a complex, may bond to spectators, and not if one of its ligands is their like. Any other bond to one counts as another species, and so as another step. Whether such a layer would form, or last at a process's temperature, isn't tested here. Each reactant and product is at its lowest found, in a cell of its own with the whole layer.", "the_layer_alone_in_rev-vdW-DF2": {"copies_by_their_bonds": {"Al to 5 Al": 3, "Al to 4 Al and 1 Ti": 2, "Al to 2 Al": 2, "Al to 3 Al and 1 Ti": 1}, "contacts_of_bonding_length_between_copies": {"Al–Al": 6}}, "search": "The learned potential PET-MAD began 18 scans and 40 guesses with the bonds half made, tried tops in 96 further arrangements of the spectators, and refined the lowest. DFT tried 2 of its lowest paths, and a lower one may exist. Moves between sites, of the spectators too, are taken to be faster than the step.", "known_errors": ["Against 15 barriers of small molecules on Ru, Rh, Ir and NiAl, derived from measurements (three are those of functionals that match molecular beams, one of them RPBE), the mean absolute error was 0.41 eV (46% of the mean size) in rev-vdW-DF2, 0.50 (55%) in r²SCAN+rVV10, 0.35 (39%) in optB88-vdW and 0.16 (18%) in RPBE. On average rev-vdW-DF2 put the 7 from the gas 0.56 eV (77%) too low, the 5 splittings on the surface 0.29 eV (31%) too low and the 3 recombinations 0.28 eV (22%) too high. In rev-vdW-DF2, 29 differences between them of over 0.2 eV (0.87 on average) were 58% off, and 86% had the right sign. So rev-vdW-DF2 missed our pass mark (0.2 eV and 25%, with differences under 50% off and 85% right in sign). RPBE met it. Trends between faces are barely tested. No measured case had a halogen, a precursor or a large ligand, or was on Mo or a silicide.", "In all 26 whole reactions that were checked against tabulated enthalpies (of metal halides, carbonyls and RuO₄), all four methods put the way from the gaseous precursor to the film too far uphill, by a mean 1.6 to 1.9 eV a molecule (47% to 57% of the mean size). Their spread doesn't show this error, and how it's shared among the steps is unknown.", "That check is of clean faces. Among spectators only two values were checked, water's binding among O on Ru and CO's barrier to burning among O on Rh (with 0.44 of a layer, against the measured 0.5), and the mean absolute error was 0.18 eV (20% of the mean size) in rev-vdW-DF2, 0.33 (37%) in r²SCAN+rVV10, 0.18 (21%) in optB88-vdW and 0.27 (30%) in RPBE. These are too few for a pass.", "A lower arrangement may exist. A fragment that is no step's reactant has seldom had such a start.", "Of 161 random states and tops on covered faces, a search twice as long from another seed found one lower by over 0.1 eV for 29 (18%), by 1.12 eV at most, and only a higher one for 25. It found one for 1 of the 2 that had none.", "In 14 random cases with no spin in the narrower cells, VASP's r²SCAN+rVV10 gave the saddles' heights over their two ends within 0.008 eV of this program's on average (1.0% of their mean size), and 0.04 eV at worst."], "outcome": "The top is a saddle that was converged on DFT's forces, with a negative curvature along its mode. DFT relaxations from its two sides gave the structures before and after it. Those could stop at 0.05 eV/Å, so either may be a shelf and no true minimum.", "top_above_the_reactants_eV": {"covered": {"rev-vdW-DF2": 0.69, "r²SCAN+rVV10": 0.74, "optB88-vdW": 0.68, "RPBE": 0.7, "range": "0.06 eV, 9% of their mean size (0.06 eV without RPBE)"}, "clean": {"rev-vdW-DF2": 0.89, "r²SCAN+rVV10": 0.8, "optB88-vdW": 0.84, "RPBE": 0.62}}, "top_above_the_products_eV": {"covered": {"rev-vdW-DF2": 0.79, "r²SCAN+rVV10": 0.78, "optB88-vdW": 0.83, "RPBE": 0.75, "range": "0.08 eV, 10% of their mean size (0.05 eV without RPBE)"}, "clean": {"rev-vdW-DF2": 0.33, "r²SCAN+rVV10": 0.38, "optB88-vdW": 0.33, "RPBE": 0.41}}, "reaction_energy_eV": {"covered": {"rev-vdW-DF2": -0.1, "r²SCAN+rVV10": -0.04, "optB88-vdW": -0.15, "RPBE": -0.05, "range": "0.11 eV, of values near zero (0.11 eV without RPBE)", "signs": "agree"}, "clean": {"rev-vdW-DF2": 0.56, "r²SCAN+rVV10": 0.43, "optB88-vdW": 0.51, "RPBE": 0.2}}, "rise_of_the_top_from_the_clean_face_eV": {"rev-vdW-DF2": -0.18, "r²SCAN+rVV10": 0.0, "optB88-vdW": -0.14, "RPBE": 0.65, "range": "0.83 eV, 342% of their mean size (0.18 eV without RPBE)", "signs": "differ, but only by RPBE's"}, "rates": {"about": "By transition-state theory, at kT/h over the highest in free energy of the top and the two sides, with no tunnelling, diffusion or count of equivalent paths. Where two fragments meet, a constant is per site, and is to be multiplied by both coverages. The adsorbate's atoms vibrate harmonically on a rigid slab, with imaginary modes and those under 50 cm⁻¹ raised to that, which understates the entropy of what is loosely bound. They leave out the layer's own vibrations and the entropy of its arrangements.", "°C": [200, 300, 400], "forward": {"rev-vdW-DF2_zero_point_change_to_the_top_eV": -0.01, "rev-vdW-DF2_prefactor_over_the_top_at_300_°C_per_s": "5.7e+12", "log10_rate_constant_per_s": {"rev-vdW-DF2": [5.5, 6.8, 7.7], "r²SCAN+rVV10": [4.9, 6.3, 7.3], "optB88-vdW": [5.6, 6.9, 7.8], "RPBE": [5.4, 6.7, 7.6], "range": [0.7, 0.6, 0.5], "range_without_RPBE": [0.7, 0.6, 0.5]}}, "backward": {"rev-vdW-DF2_zero_point_change_to_the_top_eV": -0.01, "rev-vdW-DF2_prefactor_over_the_top_at_300_°C_per_s": "2.8e+12", "log10_rate_constant_per_s": {"rev-vdW-DF2": [4.1, 5.6, 6.6], "r²SCAN+rVV10": [4.3, 5.7, 6.7], "optB88-vdW": [3.7, 5.2, 6.3], "RPBE": [4.6, 6.0, 7.0], "range": [0.9, 0.8, 0.7], "range_without_RPBE": [0.6, 0.5, 0.4]}}}, "in_rev-vdW-DF2": {"apart": {"Ti(CH3)Cl*": "Ti to 5 Al; C to 1 Al; Cl to 1 Al; Ti to a spectator's Al; Ti to a spectator's C", "TiCl*": "Ti to 4 Al and 1 Ti; Cl to 1 Al; Ti to a spectator's Al (×2); Ti to a spectator's C", "CH3*": "C to 1 Al"}, "along_the_path": {"before": {"eV_against_the_top_on_the_structures_mesh": -0.69, "parting_Ti1–C2_Å": 2.24, "bonded": "Ti to 5 Al; C to 1 Al; Cl to 1 Al; Ti to a spectator's Al; Ti to a spectator's C"}, "top": {"eV_against_the_top_on_the_structures_mesh": 0.0, "parting_Ti1–C2_Å": 3.76, "bonded": "Ti to 5 Al; C to 2 Al; Cl to 1 Al; Ti to a spectator's Al; Ti to a spectator's C"}, "after": {"eV_against_the_top_on_the_structures_mesh": -0.02, "parting_Ti1–C2_Å": 4.03, "bonded": "Ti to 5 Al; C to 2 Al; Cl to 1 Al; Ti to a spectator's Al; Ti to a spectator's C"}}, "at_the_top": {"bonds_to_the_slab_Å": {"Ti1–Al(s)": [2.63, 2.67, 2.75, 2.87, 2.99], "C2–Al(s)": [2.09, 2.44], "Cl6–Al(s)": [2.52]}, "own_bonds_Å": {"C2–H3": 1.1, "C2–H4": 1.11, "C2–H5": 1.1, "Ti1–Cl6": 2.4}, "bader_charge_e": -0.57, "bader_charges_e": {"Ti1": 0.98, "C2": -0.82, "H3": 0.05, "H4": -0.05, "H5": 0.03, "Cl6": -0.76}, "work_function_eV": {"the_layer_alone": 4.36, "with_it": 4.3}, "wavenumbers_cm-1": "68 93 120 154 187 192 207 231 309 405 516 601 1197 1345 1388 2813 2979 3048", "to_the_nearest_spectators_Å": ["Ti1–Al(l) 2.67", "Ti1–C(l) 2.34", "H3–C(l) 2.34", "H4–Al(l) 3.01"], "structure_Å": "Ti1 0.00 0.00 1.13; C2 -2.83 -2.40 1.73; H3 -2.31 -3.19 2.28; H4 -3.90 -2.70 1.86; H5 -2.74 -1.45 2.26; Cl6 -1.59 1.33 2.34; Al(s) -0.41 -0.11 -1.46; Al(s) 0.98 -2.32 0.01; Al(s) -1.64 2.01 -0.08; Al(s) -1.66 -2.22 0.01; Al(s) 1.04 2.06 -0.20; Al(s) -4.33 -2.28 -0.19; Al(l) 2.66 -0.23 1.16; C(l) 1.55 0.15 2.88; C(l) -0.85 -4.87 3.03; Al(l) -6.13 -4.64 1.32"}}, "doubts": ["Some of these results are doubtful; see the notes after them."], "notes_on_the_results": {"doubts": ["On a rigid slab the saddle has no imaginary mode, so its lowest one is left out of the rates."]}, "run_times": ["a search for a fragment's layers with the learned potential PET-MAD (194 atoms): 8,854 s on 16 vCPUs (AMD EPYC).", "anneals by molecular dynamics, and relaxations with a learned potential, and not DFT (124 atoms): 138 s on one shared H100.", "relaxations with a learned potential, and not DFT (124 atoms): 2 s on one shared H100.", "rev-vdW-DF2 relaxation of a slab in our DFT code, 5 runs (124 atoms): 202 to 360 s each on 16 vCPUs (AMD EPYC, Intel Xeon).", "rev-vdW-DF2 single point on a slab in our DFT code, with a search for lower electronic states, 4 runs (124 to 130 atoms): 39 to 516 s each on 16 vCPUs (AMD EPYC, Intel Xeon).", "a search for a fragment's poses with the learned potential PET-MAD (90 atoms): 484 s on 16 vCPUs (AMD EPYC).", "a search for a step's saddles with the learned potential PET-MAD, 2 runs (90 to 130 atoms): 1,159 to 4,766 s each on 16 vCPUs (Intel Xeon).", "a search for a fragment's poses among spectators with the learned potential PET-MAD (130 atoms): 903 s on 16 vCPUs (AMD EPYC).", "rev-vdW-DF2 search for a saddle and its ends in our DFT code, with the learned potential PET-MAD choosing the steps (130 atoms): 1,980 s on 16 vCPUs (Intel Xeon).", "r²SCAN+rVV10 single point on a slab in our DFT code, with a search for lower electronic states, 2 runs (124 to 130 atoms): 127 to 209 s each on 16 vCPUs (AMD EPYC, Intel Xeon).", "optB88-vdW single point on a slab in our DFT code, with a search for lower electronic states, 2 runs (124 to 130 atoms): 47 to 106 s each on 16 vCPUs (AMD EPYC, Intel Xeon).", "RPBE single point on a slab in our DFT code, with a search for lower electronic states, 2 runs (124 to 130 atoms): 37 to 59 s each on 16 vCPUs (AMD EPYC, Intel Xeon).", "rev-vdW-DF2 force constants of an adsorbate by finite differences in our DFT code (130 atoms): 437 s on 16 vCPUs (AMD EPYC)."]}